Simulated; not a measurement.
{"formula": "Ti2V", "space_group": "Cmmm", "property": "relaxed structure and formation energy", "method": {"name": "r²SCAN", "program": "dft", "known_error": "On magnetic metals in our tests, it missed measured formation enthalpies by 0.08 eV per atom and volumes by 2% on average. Its competing phases and elements may have used any of our builds. Put on one zero, their energies agreed within 0.13 meV per atom in nine of ten, but about one magnetic run in fifty ended in another state."}, "notes": ["A learned potential took the relaxation's first steps, and DFT finished it. No distortion of lower symmetry was looked for, except any that an order of spins or orbitals brings, so the crystal may be unstable against one.", "The hull is built from a list of measured and predicted phases of these elements, in the same method. Most of those were relaxed by a learned potential and then loosely by DFT, which in a few left the potential's cell as it was.", "In our tests the cohesive energies of 22 transition metals missed by 0.4 eV per atom on average, and a compound carries its elements' errors in proportion.", "The states at the Fermi level are averaged over about 0.1 eV.", "A label such as Ti1 counts that element's sites, in the structure's order.", "The formation energy is relative to ω-Ti (lower in r²SCAN than its usual form) and bcc V.", "Our list of phases has no other structure of this formula, so none was compared.", "r²SCAN can give a metal moments that are too large, or that the real one lacks, and can choose the wrong order.", "r²SCAN's large moments on V made several metals' volumes over 5% too large in our tests."], "caution": "Some of these results are doubtful; see the notes after them.", "values": {"formation_energy_eV_per_atom": 0.034, "energy_above_hull_meV_per_atom": 43, "cohesive_energy_eV_per_atom": 4.65, "band_gap_eV": 0.0, "states_at_fermi_level_per_eV_per_atom": 1.18, "unenhanced_sommerfeld_coefficient_mJ_per_K2_per_mol_of_atoms": 2.78, "density_g_per_cm3": 4.9, "volume_Å3_per_atom": 16.57, "magnetic_order": "antiferromagnetic", "kind_of_order_is_decided_in_this_method": true, "net_moment_μB_per_formula_unit": 0.0, "dimensions_of_bonding": 3, "is_polar": false, "nearest_neighbours_Å": {"Ti–Ti": 2.7, "Ti–V": 2.73}, "neighbours": {"Ti1": "4 V at 2.77 Å and 10 Ti (4 at 2.84, 2 at 3.18 and 4 at 3.19 Å)", "Ti2": "6 V (4 at 2.78 and 2 at 3.27 Å) and 8 Ti (4 at 2.82 and 4 at 3.19 Å)", "Ti3": "8 Ti (6 at 2.70 to 2.84 and 2 at 3.18 to 3.42 Å) and 6 V (2 at 2.73 and 4 at 3.19 Å)", "V": "11 Ti (6 at 2.73 to 2.78 and 5 at 3.19 to 3.27 Å) and 3 V (2 at 2.80 and 1 at 3.24 Å)"}, "lowest_mixture_of_other_formulas": [{"formula": "TiV2", "space_group": "I4/mmm", "share_of_atoms": 0.5, "formation_energy_eV_per_atom": -0.016, "structure_is_from": "Alexandria"}, {"formula": "Ti", "share_of_atoms": 0.5}], "energy_above_that_mixture_meV_per_atom": 43}, "structure": {"cell": {"a": 4.524, "b": 9.785, "c": 4.491}, "sites": [["Ti", "2a", 0, 0, 0], ["Ti", "2c", 0.5, 0, 0.5], ["Ti", "4i", 0, 0.3251, 0], ["V", "4j", 0, 0.1656, 0.5]], "relaxed_in": "r²SCAN", "before_relaxation": {"source": "a calculated one from the Open Quantum Materials Database", "space_group": "Pmmn", "origin_choice": 2, "cell": {"a": 4.179, "b": 9.7, "c": 4.631}, "sites": [["Ti", "2a", 0.25, 0.25, 0.0338], ["Ti", "2b", 0.25, 0.75, 0.5416], ["Ti", "4e", 0.25, 0.5799, 0.0634], ["V", "4e", 0.25, 0.0761, 0.5341]]}}, "notes_on_the_results": {"notes": ["The crystal's relaxation began in space group Pmmn with 12 atoms in the primitive cell, and ended within 0.03 Å of the higher symmetry of space group Cmmm."]}, "run_times": {"relaxation_and_ground_state": ["The learned potential PET-OMat, first guess at the structure, which DFT may not use (12 atoms): 13 s on 4 vCPUs (AMD EPYC).", "r²SCAN single point (12 atoms, 48 k-points, spin-polarised): 91 s on 4 vCPUs (Intel Xeon Platinum 8259CL).", "r²SCAN single point, 7 runs (spin-polarised, light settings): from 25 s (24 atoms, 126 k-points) to 4.4 min (24 atoms, 120 k-points) on 16 vCPUs (AMD EPYC), summing to 12 min.", "r²SCAN relaxation, 5 runs (12 atoms): from 20 s (210 k-points, 5 steps) to 3.7 min (210 k-points, spin-polarised, 12 steps) on 4 vCPUs, summing to 8.6 min.", "r²SCAN relaxation, 5 runs (spin-polarised): from 37 s (12 atoms, 196 k-points, 6 steps) to 98 s (24 atoms, 108 k-points, 8 steps) on 16 vCPUs, summing to 4.9 min.", "r²SCAN single point, 2 runs: 22 s (12 atoms, 252 k-points, light settings) and 41 s (6 atoms, 864 k-points, spin-polarised) on 4 vCPUs (AMD EPYC).", "r²SCAN single point, 53 runs (spin-polarised, light settings): from 10 s to 94 s (both of those: 12 atoms, 252 k-points) on 16 vCPUs, summing to 24 min.", "r²SCAN single point with band energies (6 atoms, 864 k-points, bands at 347 k-points, spin-polarised): 26 s on 16 vCPUs (AMD EPYC).", "Together these used 12 vCPU-hours."]}}